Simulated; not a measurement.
{"formula": "Zr(Se2O5)(SeO4)", "space_group": "Cc", "property": "Bader charges", "method": {"name": "r²SCAN, with Bader's analysis of the density", "program": "our DFT code", "known_error": "In our tests on over 100 crystals, our DFT code's and VASP's mean charges of an element differed by 0.01 e in the median, and by about 0.3 e at most, in perchlorates, where our DFT code's match a calculation with all the electrons."}, "notes": ["Sites are numbered by element in the order of the structure's list, and are given only where an element's atoms differ by 0.05 e or more.", "A Bader charge is not an oxidation state: in a salt it's usually smaller, and in an alloy it also counts how the atoms share the space.", "Our own script averages the atoms' charges, and gives any maximum of the density on a bond between two like atoms of a non-metal or metalloid to those atoms.", "The remaining notes are on the crystal's structure and ground state.", "The gap in r²SCAN is typically 20 to 30% too narrow, by our tests."], "structure": {"cell": {"a": 14.005, "b": 7.192, "c": 9.847, "beta": 123.63}, "sites": [["Zr", "4a", 0, 0.1947, 0], ["Se", "4a", 0.066, 0.3986, 0.7338], ["Se", "4a", 0.2775, 0.0354, 0.7988], ["Se", "4a", 0.325, 0.4135, 0.6572], ["O", "4a", 0.0509, 0.3717, 0.1999], ["O", "4a", 0.0808, 0.3605, 0.913], ["O", "4a", 0.1483, 0.0429, 0.1435], ["O", "4a", 0.1897, 0.3477, 0.7655], ["O", "4a", 0.3239, 0.1631, 0.6848], ["O", "4a", 0.359, 0.1488, 0.323], ["O", "4a", 0.379, 0.3971, 0.5442], ["O", "4a", 0.4563, 0.2101, 0.0881], ["O", "4a", 0.4438, 0.4769, 0.8362]], "relaxed_in": "r²SCAN", "starting_structure": "a calculated one from the Alexandria database"}, "values": {"mean_charges_e": {"Zr": 2.78, "Se": 2.46, "O": -1.13}, "charges_of_unlike_sites_e": {"Se1": 2.99, "Se2": 2.19, "Se3": 2.19, "O1": -1.17, "O2": -1.17, "O3": -1.17, "O4": -1.11, "O5": -1.01, "O6": -1.17, "O7": -1.16, "O8": -1.05, "O9": -1.14}, "mean_basin_volumes_Å3": {"Zr": 10.4, "Se": 13.1, "O": 16.5}}, "ground_state": {"method": "r²SCAN", "program": "our DFT code", "energy_above_hull_meV_per_atom": 39, "magnetic_order": "none"}, "notes_on_the_results": {"notes": ["The basins leave out 4% of the cell, where the density is under 0.001 electrons per bohr³."]}, "run_times": {"this_property": ["Our DFT code, r²SCAN single point with Bader charges (26 atoms, 108 k-points): 33 s on 16 vCPUs (AMD EPYC)."]}}